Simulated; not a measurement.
{"formula": "HfZrTiNi3PdAs4", "space_group": "Pm", "property": "band gap", "method": {"name": "HSE06, without phonons or spin–orbit coupling, but for the values that name the coupling", "program": "dft", "known_error": "In our tests HSE06 closed several narrow gaps, of up to 0.3 eV, and an optical one of 0.75 eV. A zero can also be false where the real crystal has a lower symmetry."}, "structure": {"cell": {"a": 6.426, "b": 3.807, "c": 7.204, "beta": 91.31}, "sites": [["Hf", "1a", 0, 0, 0], ["Zr", "1b", 0.4521, 0.5, 0.5198], ["Ti", "1b", 0.941, 0.5, 0.3751], ["Ni", "1a", 0.1117, 0, 0.6338], ["Ni", "1b", 0.3192, 0.5, 0.1404], ["Ni", "1b", 0.8624, 0.5, 0.7436], ["Pd", "1a", 0.6181, 0, 0.2455], ["As", "1a", 0.2195, 0, 0.3216], ["As", "1a", 0.7436, 0, 0.5867], ["As", "1b", 0.2367, 0.5, 0.8215], ["As", "1b", 0.7091, 0.5, 0.0456]], "relaxed_in": "r²SCAN", "starting_structure": "a calculated one from the Open Quantum Materials Database"}, "values": {"band_gap_eV": 0.0, "band_gap_with_spin_orbit_eV": 0.0}, "ground_state": {"method": "r²SCAN", "program": "dft", "energy_above_hull_meV_per_atom": 33, "band_gap_eV": 0.0, "band_gap_with_spin_orbit_eV": 0.0, "magnetic_order": "none"}, "notes_on_the_results": {"notes": ["The valence and conduction bands overlap, by at least 0.53 eV.", "When HSE06 is made self-consistent with spin–orbit coupling, any gap is still under 0.05 eV."]}, "run_times": {"this_property": ["HSE06 single point with band energies (11 atoms, 105 k-points, bands at 14 k-points): 90 s on 16 vCPUs (Intel Xeon).", "HSE06+SOC single point with band energies (11 atoms, 105 k-points, bands at 3 k-points): 7.3 min on 32 vCPUs (Intel Xeon).", "Together these used 4.3 vCPU-hours."]}}